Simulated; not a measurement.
{"formula": "Ti12Nb6Ir", "space_group": "R-3", "property": "orbital make-up of the electronic states", "method": {"name": "r²SCAN, with Löwdin's projections of the states", "program": "our DFT code", "known_error": "In our tests on 61 crystals, our DFT code and VASP agreed within 0.05 eV on a centre and 1 point on a share nine times in ten, but another choice of orbitals often changes a share by 10 to 60% of itself, and typically moves a centre by 0.1 eV, or by 0.3 for an early metal's d and 0.7 for a metal's p."}, "notes": ["Our DFT code projects the states on free atoms' orbitals, made orthogonal by Löwdin's method, and our own script averages over energy, so counts and shares are approximate.", "A shell's centre is the mean energy of the middle 80% of its filled states, over all its element's atoms, and its marks are the means around their 10% and 90% points. Its count includes its share of the bonds, so a formally empty shell has one too.", "Energies are from the Fermi level, and states are counted down to −12 eV, or −17 for Ti 3d and Nb 4d. A shell may have gaps between its marks, so its centre is a mean and needn't be a level. Weight in a distant band can pull a mark far out, and the centre too.", "Densities of states are of both spins, and are converged to about 5%, except beside narrow peaks and in dips. Those at the Fermi level are averaged over about 0.1 eV, so beside a steep edge they take in its tail.", "The rest of the states lies in shells that aren't named, such as most elements' outer s, or in no orbital, as between the atoms. Most metals' empty p shells aren't projected on, so their neighbours' counts and shares take in part of that weight.", "These states are calculated without spin–orbit coupling, which would split Ir 5d."], "values": {"filled_shells": {"Ti 3d": {"electrons_per_atom": 2.8, "centre_eV": -1.23, "lower_mark_eV": -2.8, "upper_mark_eV": -0.3}, "Nb 4d": {"electrons_per_atom": 4.5, "centre_eV": -1.76, "lower_mark_eV": -3.7, "upper_mark_eV": -0.5}, "Ir 5d": {"electrons_per_atom": 7.9, "centre_eV": -3.58, "lower_mark_eV": -4.2, "upper_mark_eV": -1.4}}, "states_at_the_fermi_level_per_eV_per_atom": 0.78, "mean_states_per_eV_per_atom_in_ranges_from_the_fermi_level": {"−1.5 to 0 eV": 1.38, "−0.3 to 0 eV": 1.06, "0 to 0.3 eV": 0.82, "0 to 1.5 eV": 1.19}, "shares_at_the_fermi_level_percent": {"Ti 3d": 62, "Nb 4d": 22, "Ir 5d": 2, "the rest": 14}, "states_at_the_fermi_level_per_eV_per_atom_of_its_element": {"Ti 3d": 0.76, "Nb 4d": 0.55, "Ir 5d": 0.25}}, "structure": {"cell": {"a": 9.754, "c": 12.163}, "sites": [["Ti", "18f", 0.0317, 0.1816, 0.8042], ["Ti", "18f", 0.0591, 0.8505, 0.4159], ["Nb", "18f", 0.0277, 0.4289, 0.702], ["Ir", "3a", 0, 0, 0]], "relaxed_in": "r²SCAN", "starting_structure": "a calculated one from the Alexandria database"}, "ground_state": {"method": "r²SCAN", "program": "our DFT code", "energy_above_hull_meV_per_atom": 107, "magnetic_order": "none"}, "notes_on_the_results": {"notes": ["Within 1.5 eV of the Fermi level the density of states, per eV and atom and averaged over about 0.1 eV, is highest (1.69) at +1.10 eV. Within 1.5 eV of the Fermi level it is lowest (0.78) at the Fermi level."]}, "run_times": {"this_property": ["Our DFT code, r²SCAN single point with density of states (19 atoms, 5×5×5 k-mesh, 10×10×10 k-mesh for the density of states): 53 s on 16 vCPUs (AMD EPYC)."]}}